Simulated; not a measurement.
{"formula": "LaGe2", "space_group": "I4_1/amd", "property": "surface energy and work function", "of": {"face": "(1 0 3)", "termination": "Ge, with LaGe at 0.84 Å beneath it as cut"}, "method": {"name": "r²SCAN on a slab", "program": "dft", "known_error": "In our r²SCAN tests, work functions were 0.2 eV too low on average and up to 0.7 (37 faces of 16 crystals), and five elements' mean surface energies within 21% of measurement; compounds' are untested."}, "notes": ["The surface stress is rough: in our test on one face of a metal, it went from 0.8 to 1.9 N/m with the mesh and the thickness.", "The cut breaks 22.9 La–Ge (3.31 to 3.39 Å) and 6.9 Ge–Ge (2.54 Å) bonds per nm², for the two new faces together.", "The slab is bare and stoichiometric. A learned potential (PET-OMat) chose its cut and starting positions, from which r²SCAN relaxed it. A reconstruction may have been missed, and no other thickness was tried."], "structure": {"origin_choice": 2, "cell": {"a": 4.322, "c": 15.504}, "sites": [["La", "4a", 0, 0.75, 0.125], ["Ge", "8e", 0, 0.25, 0.2932]], "relaxed_in": "r²SCAN", "starting_structure": "a calculated one from the Materials Project", "slab": {"atoms": 30, "thickness_A": 16.6, "surface_cell": {"a": 4.32, "b": 10.33, "gamma": 102.1}}}, "values": {"surface_energy_J_per_m2": 0.65, "work_function_eV": 4.02, "tensile_surface_stress_averaged_over_directions_N_per_m": 1.3, "outer_atoms_move_out_from_slab_middle_A": {"Ge": -0.27}}, "ground_state": {"method": "r²SCAN", "program": "dft", "energy_above_hull_meV_per_atom": 16, "magnetic_order": "none"}, "run_times": {"this_property": ["The learned potential PET-OMat, first guess at the structure, which DFT may not use (6 atoms): 10 s on 4 vCPUs (AMD EPYC).", "The learned potential PET-OMat, screening and relaxations of candidate slabs, 3 runs (at most 112 atoms): from 28 s (1 face) to 3.3 min (12 faces) on 16 vCPUs (AMD EPYC), summing to 4.5 min.", "r²SCAN relaxation in a fixed cell, 3 runs (cell with vacuum): from 14 s (12 atoms, 81 k-points, 5 steps) to 69 s (30 atoms, 36 k-points, 6 steps) on 16 vCPUs (AMD EPYC), summing to 2.1 min.", "r²SCAN single point, 3 runs (cell with vacuum): from 22 s (12 atoms, 169 k-points) to 85 s (30 atoms, 78 k-points) on 16 vCPUs (AMD EPYC), summing to 2.7 min.", "r²SCAN single point, 3 runs (6 atoms): from 47 s (1,521 k-points) to 84 s (1,690 k-points) on 4 vCPUs (AMD EPYC), summing to 3.4 min.", "Together these used 2.7 vCPU-hours.", "These runs were for 3 cuts of its faces together."]}}